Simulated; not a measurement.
{"formula": "PdB2O4", "space_group": "I-42d", "property": "Pockels effect", "method": {"name": "r²SCAN perturbation theory for χ⁽²⁾, the Raman tensors, the Born charges and the vibrations at Γ, in a clamped cell at 0 K and at low optical frequency", "program": "The DFT code, with our own scripts for combining those by Veithen, Gonze and Ghosez's formula", "known_error": "In our tests on three crystals whose gaps in r²SCAN are under 1.5 eV, CdSe's r was 0.9 times the measured one, GaAs's 1.4 times, and CuCl's had the wrong sign."}, "notes": ["r is in Voigt's notation, with x, y and z along a, b and c. Symmetry gives the entries that aren't listed, and all change sign in the inverted crystal.", "Each largest value is over all polarisations of the light and directions of the field. The field's sense, which isn't given, is the one that makes r positive, and its parts' signs follow that.", "A field E changes the refractive index n by −n³rE/2.", "The remaining notes are on the crystal's structure and ground state.", "In our tests on compounds of Rh, Ir, Pd, Pt or Au with oxygen or a halogen, the gap in r²SCAN was typically 30 to 50% narrower than HSE06's, which may itself be too wide."], "values": {"largest_r_pm_per_V": 0.09, "largest_n3r_pm_per_V": 0.79, "largest_n3r_over_the_permittivity_along_the_field_pm_per_V": 0.12, "of_the_largest_r": {"light_polarised": "at θ = 45° from z and φ = 45° from x", "field": "at θ = 88° from z and φ = 45° from x", "electrons_part_pm_per_V": 0.09, "ions_part_pm_per_V": 0.0, "clamped_permittivity_along_the_field": 6.48, "vibrations_that_give_most": [{"frequency_cm-1": 927, "part_pm_per_V": 0.15, "kinetic_energy": "50% on O and 50% on B"}, {"frequency_cm-1": 875, "part_pm_per_V": -0.1, "kinetic_energy": "64% on O and 35% on B"}, {"frequency_cm-1": 399, "part_pm_per_V": -0.1, "kinetic_energy": "81% on O and 14% on Pd"}]}, "r_pm_per_V": {"r41": 0.09, "r63": 0.01}, "electrons_parts_pm_per_V": {"r41": 0.09, "r63": 0.08}, "ions_parts_pm_per_V": {"r41": 0.0, "r63": -0.08}, "refractive_indices_for_light_polarised": {"across c": 2.06, "along c": 1.999}}, "structure": {"cell": {"a": 11.685, "c": 5.709}, "sites": [["Pd", "4a", 0, 0, 0], ["Pd", "8d", 0.4196, 0.25, 0.125], ["B", "8d", 0.9992, 0.25, 0.125], ["B", "16e", 0.1483, 0.6846, 0.4465], ["O", "8d", 0.2487, 0.25, 0.125], ["O", "8d", 0.5893, 0.25, 0.125], ["O", "16e", 0.0698, 0.6625, 0.248], ["O", "16e", 0.0736, 0.1872, 0.2913]], "relaxed_in": "r²SCAN", "starting_structure": "a measured one from the Crystallography Open Database"}, "ground_state": {"method": "r²SCAN", "program": "dft", "energy_above_hull_meV_per_atom": 0, "magnetic_order": "none"}, "notes_on_the_results": {"notes": ["The electrons' response keeps r²SCAN's own gap, which is about 1.2 eV on its k-mesh, though a mesh can miss the band edges. The cell is clamped, as above its acoustic resonances, so the part that a piezoelectric strain adds is left out.", "The product n³r is largest for about the same light and field as r.", "The ratio of n³r to the clamped permittivity along the field is largest for about the same light and field as r."]}, "run_times": {"this_property": ["r²SCAN DFPT Raman tensors and χ⁽²⁾ with their ground state (42 atoms, 24 k-points, further k-points of its own for the field's response): 9.8 min on 16 vCPUs (Intel Xeon).", "r²SCAN DFPT Γ-point phonons, permittivity and Born charges with their ground state (42 atoms, 81 k-points, further k-points of its own for the field's response): 5.7 min on 16 vCPUs (AMD EPYC).", "Together these used 4.1 vCPU-hours."]}}